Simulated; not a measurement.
{"formula": "TlBeMnS3", "space_group": "Cmcm", "property": "orbital make-up of the electronic states", "method": {"name": "r²SCAN, with Löwdin's projections of the states", "program": "our DFT code", "known_error": "In our tests on 61 crystals, our DFT code and VASP agreed within 0.05 eV on a centre and 1 point on a share nine times in ten, but another choice of orbitals often changes a share by 10 to 60% of itself, and typically moves a centre by 0.1 eV, or by 0.3 for an early metal's d and 0.7 for a metal's p."}, "notes": ["Our DFT code projects the states on free atoms' orbitals, made orthogonal by Löwdin's method, and our own script averages over energy, so counts and shares are approximate.", "A shell's centre is the mean energy of the middle 80% of its filled states, over all its element's atoms, and its marks are the means around their 10% and 90% points. Its count includes its share of the bonds, so a formally empty shell has one too.", "Energies are from the valence-band top, and states are counted down to −12 eV, or −17 for Tl 6s, Tl 6p and S 3p. A shell may have gaps between its marks, so its centre is a mean and needn't be a level. Weight in a distant band can pull a mark far out, and the centre too.", "The shares of the highest filled and the lowest empty state are means over any states that are degenerate with them. Those within 0.3 eV can differ, since a flatter band nearby can outweigh that state.", "The rest of the states lies in shells that aren't named, such as most elements' outer s, or in no orbital, as between the atoms. Most metals' empty p shells aren't projected on, so their neighbours' counts and shares take in part of that weight.", "These states are calculated without spin–orbit coupling, which would split Tl 6p.", "The remaining notes are on the crystal's structure and ground state.", "r²SCAN can choose the wrong magnetic order, or give one to a crystal that really has none."], "caution": "The crystal's structure or ground state is in some doubt; see the notes after the results.", "values": {"filled_shells": {"Tl 6s": {"electrons_per_atom": 1.8, "centre_eV": -4.65, "lower_mark_eV": -6.5, "upper_mark_eV": -1.6}, "Tl 6p": {"electrons_per_atom": 0.8, "centre_eV": null, "lower_mark_eV": null, "upper_mark_eV": -1.5}, "Mn 3d": {"electrons_per_atom": 5.2, "centre_eV": -3.09, "lower_mark_eV": -4.5, "upper_mark_eV": -1.2}, "S 3p": {"electrons_per_atom": 4.7, "centre_eV": -2.92, "lower_mark_eV": -5.2, "upper_mark_eV": -0.9}}, "shares_within_0.3_eV_of_the_valence_band_top_percent": {"S 3p": 62, "Mn 3d": 29, "Tl 6s": 2, "Tl 6p": 2, "the rest": 5}, "shares_within_0.3_eV_of_the_conduction_band_bottom_percent": {"S 3p": 46, "Mn 3d": 34, "Tl 6p": 10, "Tl 6s": 4, "the rest": 7}, "shares_of_the_highest_filled_state_percent": {"S 3p": 65, "Mn 3d": 28, "Tl 6p": 1, "the rest": 5}, "shares_of_the_lowest_empty_state_percent": {"S 3p": 43, "Mn 3d": 34, "Tl 6p": 11, "Tl 6s": 4, "the rest": 8}}, "structure": {"cell": {"a": 3.489, "b": 14.063, "c": 10.013}, "sites": [["Tl", "4c", 0, 0.2577, 0.25], ["Be", "4c", 0, 0.5251, 0.25], ["Mn", "4a", 0, 0, 0], ["S", "4c", 0, 0.9397, 0.25], ["S", "8f", 0, 0.3952, 0.5695]], "relaxed_in": "r²SCAN", "starting_structure": "a calculated one from the Open Quantum Materials Database"}, "ground_state": {"method": "r²SCAN", "program": "our DFT code", "energy_above_hull_meV_per_atom": 28, "magnetic_order": "antiferromagnetic"}, "notes_on_the_results": {"notes": ["Part of Tl 6p lies far down, among the s bands, which pull its lower mark down to −13.0 eV, and can pull its centre too, which comes out at −5.09 eV, so neither is given as a value.", "The remaining notes are on the crystal's structure and ground state.", "Against the structure on which the magnetic orders were first compared, the lowest one's relaxation strains the crystal by up to 3.7% and shifts atoms by up to 0.15 Å.", "Without a U, the gap in r²SCAN of a compound with moments on an open d shell can be several times too narrow."]}, "run_times": {"this_property": ["Our DFT code, r²SCAN single point with density of states (24 atoms, 60 k-points, 384-point k-mesh for the density of states, spin-polarised): 2.1 min on 16 vCPUs (Intel Xeon)."]}}